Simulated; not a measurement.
{"formula": "NiFe2(PO4)3", "space_group": "R-3c", "property": "orbital make-up of the electronic states", "method": {"name": "r²SCAN+U (U = 2.4 eV on Ni and 2.5 eV on Fe), with Löwdin's projections of the states", "program": "our DFT code", "known_error": "In our tests on eleven compounds of Cr to Ni, VASP's U, which acts on other orbitals than our DFT code's, gave the d states 1 to 9 points more of the valence edge, in one made the lowest empty state another band's, and moved the d states' centre up by up to 0.4 eV and the anion's p down by up to 0.6 in the five where those were compared, while another choice of orbitals often changes a share by 10 to 60% of itself."}, "notes": ["Our DFT code projects the states on free atoms' orbitals, made orthogonal by Löwdin's method, and our own script averages over energy, so counts and shares are approximate.", "A shell's centre is the mean energy of the middle 80% of its filled states, over all its element's atoms, and its marks are the means around their 10% and 90% points. Its count includes its share of the bonds, so a formally empty shell has one too.", "What a shell has below the lowest energy that is counted, as in the 2s bands of N, O and F, is left out, so its count can be short.", "Energies are from the Fermi level, and states are counted down to −12 eV. A shell may have gaps between its marks, so its centre is a mean and needn't be a level. Weight in a distant band can pull a mark far out, and the centre too.", "The U lowers the filled states of the shell that it acts on and raises the empty ones, so these figures depend on its size.", "Densities of states are of both spins, and are converged to about 5%, except beside narrow peaks and in dips. Those at the Fermi level are averaged over about 0.1 eV, so beside a steep edge they take in its tail.", "The rest of the states lies in shells that aren't named, such as most elements' outer s, or in no orbital, as between the atoms. Most metals' empty p shells aren't projected on, so their neighbours' counts and shares take in part of that weight.", "The remaining notes are on the crystal's structure and ground state.", "r²SCAN+U can choose the wrong magnetic order, or give one to a crystal that really has none."], "caution": "The crystal's structure or ground state is in some doubt; see the notes after the results.", "values": {"filled_shells": {"Ni 3d": {"electrons_per_atom": 8.1, "centre_eV": -2.79, "lower_mark_eV": -5.3, "upper_mark_eV": -1.4}, "Fe 3d": {"electrons_per_atom": 5.6, "centre_eV": -5.73, "lower_mark_eV": -7.8, "upper_mark_eV": -1.9}, "P 3p": {"electrons_per_atom": 1.0, "centre_eV": -5.12, "lower_mark_eV": -7.2, "upper_mark_eV": -2.4}, "O 2p": {"electrons_per_atom": 5.1, "centre_eV": -2.97, "lower_mark_eV": -7.0, "upper_mark_eV": -0.5}}, "states_at_the_fermi_level_per_eV_per_atom": 0.41, "mean_states_per_eV_per_atom_in_ranges_from_the_fermi_level": {"−1.5 to 0 eV": 0.77, "−0.3 to 0 eV": 0.51, "0 to 0.3 eV": 0.19, "0 to 1.5 eV": 0.038}, "shares_at_the_fermi_level_percent": {"O 2p": 89, "Fe 3d": 7, "Ni 3d": 2, "the rest": 2}, "states_at_the_fermi_level_per_eV_per_atom_of_its_element": {"Ni 3d": 0.13, "Fe 3d": 0.28, "P 3p": 0.006, "O 2p": 0.55}}, "structure": {"cell": {"a": 8.539, "c": 20.383}, "sites": [["Ni", "6b", 0, 0, 0], ["Fe", "12c", 0, 0, 0.144], ["P", "18e", 0.2966, 0, 0.25], ["O", "36f", 0.0092, 0.2014, 0.3116], ["O", "36f", 0.0148, 0.1802, 0.926]], "relaxed_in": "r²SCAN+U (U = 2.4 eV on Ni and 2.5 eV on Fe)", "starting_structure": "a calculated one from the Materials Project"}, "ground_state": {"method": "r²SCAN+U", "program": "our DFT code", "energy_above_hull_meV_per_atom": 67, "magnetic_order": "ferromagnetic"}, "notes_on_the_results": {"notes": ["Within 1.5 eV of the Fermi level the density of states, per eV and atom and averaged over about 0.1 eV, is highest (1.24) at −0.50 eV. It stays above half of that from −0.83 to −0.28 eV. Within 1.5 eV of the Fermi level it is lowest (0.000) at +1.45 eV.", "The remaining notes are on the crystal's structure and ground state.", "The electrons with a U may settle in several states, and this is the lowest that a search found in this cell.", "The ground state's Fermi level lies about 0.2 eV below a gap of about 2.4 eV, with 2 holes between them for every 36 atoms.", "The crystal comes out as a metal with its U, which suits insulators: a U favours moments, and an order of charges or orbitals that would open a gap can be missed."]}, "run_times": {"this_property": ["Our DFT code, r²SCAN+U single point with density of states (36 atoms, 5×5×5 k-mesh, 10×10×10 k-mesh for the density of states, spin-polarised): 2.7 min on 16 vCPUs (AMD EPYC)."]}}